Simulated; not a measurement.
{"formula": "CoIr3", "space_group": "Pm-3m", "property": "electric field gradients and quadrupole couplings", "method": {"name": "r²SCAN", "program": "dft", "known_error": "These runs use the DFT code's usual PAW data, as the ground state did."}, "notes": ["The gradients are for atoms at rest. Vzz is the tensor's principal value of largest size. A coupling is the size of eQVzz/h, for the isotope's tabulated quadrupole moment Q (Stone, IAEA, INDC(NDS)-0833, 2021).", "Spin–orbit coupling is left out, which can move the gradients at and beside Ir. In our tests it moved some heavy elements' by next to nothing, and Bi's in Bi₂Se₃ by over half.", "The remaining notes are on the crystal's structure and ground state.", "r²SCAN puts the magnetic metals Cr, Fe and Co too low in energy beside many of their compounds, so one that has been made can seem unstable, most of all where that element is among its competing phases.", "r²SCAN can give a metal moments that are too large, or that the real one lacks, and can choose the wrong order."], "caution": "Some of these results are doubtful; see the notes after them.", "structure": {"cell": {"a": 3.783}, "sites": [["Co", "1a", 0, 0, 0], ["Ir", "3c", 0, 0.5, 0.5]], "relaxed_in": "r²SCAN", "starting_structure": "a calculated one from the Alexandria database"}, "values": {"sites": {"Co": {"Vzz_1e21_V_per_m2": -0.55, "asymmetry": 0.0, "isotope": "59Co", "quadrupole_coupling_size_MHz": 5.56, "highest_NQR_line_MHz": 1.19}, "Ir": {"Vzz_1e21_V_per_m2": -9.12, "asymmetry": 0.02, "Vzz_axis": "along ⟨100⟩", "isotope": "191Ir", "quadrupole_coupling_size_MHz": 180, "highest_NQR_line_MHz": 90.0}}}, "ground_state": {"method": "r²SCAN", "program": "dft", "energy_above_hull_meV_per_atom": 42, "magnetic_order": "antiferromagnetic"}, "notes_on_the_results": {"notes": ["Among the atoms of Ir, Vzz lies along 3 different directions.", "By Löwdin's projections in the DFT code, Ir's d orbitals hold 7.93 electrons, and dxy + dx²−y² − (dxz + dyz)/2 − dz² is +0.07, with z along the axis of Vzz. These counts move charge from anions to cations, so they compare only between sites with like neighbours, and to about 0.03 electron. A positive imbalance makes Vzz more positive, but uneven p orbitals, which aren't counted, often outweigh it.", "The gradient at Ir is less sure than the known error says.", "At Co, a coarser mesh of k-points may change the gradient by up to a quarter, or by 0.04 × 10²¹ V/m² where it is small.", "The gradients are those of the magnetic state, whose order, uneven filling of the orbitals or slight distortion can give a site a gradient or an asymmetry that the structure's symmetry forbids. Where it makes a site's atoms differ, the largest is given. Vzz runs from −9.12 to −6.85 at Ir. An NQR line leaves out the hyperfine field of that order, which would split it.", "The remaining notes are on the crystal's structure and ground state.", "Another structure of this formula, one built by analogy with a form of NiIr₃, in space group I4/mmm, lies 39 meV per atom below the crystal.", "In its magnetic order, a distortion strains the crystal by up to 0.3%, which is averaged out in the structure that is given."]}, "run_times": {"this_property": ["r²SCAN single point with electric field gradients (8 atoms, 3,630 k-points, spin-polarised): 69 s on 16 vCPUs (Intel Xeon).", "r²SCAN single point with electric field gradients on a coarser k-mesh as a check (8 atoms, 1,764 k-points, spin-polarised): 3.1 min on 4 vCPUs (Intel Xeon).", "r²SCAN single point (8 atoms, 784 k-points, spin-polarised): 1.7 min on 4 vCPUs (Intel Xeon).", "Together these used 37 vCPU-minutes."]}}